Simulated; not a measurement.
{"formula": "Ca3Ag2InAl6", "space_group": "R-3m", "property": "relaxed structure and formation energy", "method": {"name": "r²SCAN", "program": "dft", "known_error": "On alloys and other crystals with few anions or none in our tests, it missed measured formation enthalpies by 0.05 eV per atom and volumes by 1.5% on average. Its competing phases and elements may have used any of our builds. Put on one zero, their energies agreed within 0.13 meV per atom in nine of ten, but about one magnetic run in fifty ended in another state."}, "notes": ["A learned potential took the relaxation's first steps, and DFT finished it. No distortion of lower symmetry was looked for, except any that an order of spins or orbitals brings, so the crystal may be unstable against one.", "The hull is built from a list of measured and predicted phases of these elements, in the same method. Most of those were relaxed by a learned potential and then loosely by DFT, which in a few left the potential's cell as it was.", "In our tests the cohesive energies of 22 transition metals missed by 0.4 eV per atom on average, and a compound carries its elements' errors in proportion.", "The states at the Fermi level are averaged over about 0.1 eV.", "A label such as Ca1 counts that element's sites, in the structure's order.", "The formation energy is relative to fcc Ca, fcc Ag, tetragonal In and fcc Al.", "Our list of phases has no other structure of this formula, so none was compared."], "values": {"formation_energy_eV_per_atom": -0.335, "energy_above_hull_meV_per_atom": 30, "cohesive_energy_eV_per_atom": 3.33, "band_gap_eV": 0.0, "states_at_fermi_level_per_eV_per_atom": 0.38, "unenhanced_sommerfeld_coefficient_mJ_per_K2_per_mol_of_atoms": 0.9, "density_g_per_cm3": 4.07, "volume_Å3_per_atom": 20.82, "magnetic_order": "none", "dimensions_of_bonding": 3, "is_polar": false, "nearest_neighbours_Å": {"Ag–Al": 2.68, "In–Al": 2.9, "Ca–Ag": 3.26, "Ca–Al": 3.29}, "neighbours": {"Ca1": "6 Ag at 3.26 Å, 12 Al at 3.56 Å and 2 Ca at 3.87 Å", "Ca2": "9 Al (6 at 3.29 and 3 at 3.42 Å), 3 In at 3.32 Å and 4 Ca (3 at 3.52 and 1 at 3.87 Å)", "Ag": "6 Al (3 at 2.68 and 3 at 2.75 Å), 3 Ca at 3.26 Å and 3 Ag at 3.26 Å", "In": "6 Al at 2.90 Å and 6 Ca at 3.32 Å [icosahedron]", "Al": "2 Ag at 2.68 and 2.75 Å, 4 Al (2 at 2.74 and 2 at 2.90 Å), 1 In at 2.90 Å and 5 Ca (2 at 3.29, 1 at 3.42 and 2 at 3.56 Å) [icosahedron]"}, "lowest_mixture_of_other_formulas": [{"formula": "Ca3Ag2Al7", "space_group": "R-3m", "share_of_atoms": 0.75, "formation_energy_eV_per_atom": -0.338, "structure_is_from": "the Materials Project"}, {"formula": "CaIn2", "space_group": "P6_3/mmc", "share_of_atoms": 0.125, "formation_energy_eV_per_atom": -0.594, "structure_is_from": "the Materials Project"}, {"formula": "CaAg2Al3", "space_group": "P6/mmm", "share_of_atoms": 0.125, "formation_energy_eV_per_atom": -0.302, "structure_is_from": "Alexandria"}], "energy_above_that_mixture_meV_per_atom": 30}, "structure": {"cell": {"a": 5.637, "c": 27.24}, "sites": [["Ca", "3a", 0, 0, 0], ["Ca", "6c", 0, 0, 0.1422], ["Ag", "6c", 0, 0, 0.3363], ["In", "3b", 0, 0, 0.5], ["Al", "18h", 0.1618, 0.8382, 0.2536]], "relaxed_in": "r²SCAN", "before_relaxation": {"source": "a calculated one, made by putting other elements into a structure from the Materials Project or the Crystallography Open Database and relaxing it with the learned potential PET-OMat", "space_group": "R-3m", "cell": {"a": 5.715, "c": 27.161}, "sites": [["Ca", "3a", 0, 0, 0], ["Ca", "6c", 0, 0, 0.142], ["Ag", "6c", 0, 0, 0.3372], ["In", "3b", 0, 0, 0.5], ["Al", "18h", 0.1601, 0.8399, 0.2537]]}}, "notes_on_the_results": {"notes": ["No moments survive from a start with parallel spins."]}, "run_times": {"relaxation_and_ground_state": ["The learned potential PET-MAD, first guess at the structure, which DFT may not use (12 atoms): 19 s on 4 vCPUs (Intel Xeon).", "r²SCAN single point, 4 runs (12 atoms): from 7 s (32 k-points, spin-polarised) to 31 s (196 k-points, light settings) on 4 vCPUs, summing to 67 s.", "r²SCAN relaxation (12 atoms, 196 k-points, 4 steps): 13 s on 4 vCPUs (Intel Xeon 6975P-C).", "r²SCAN single point with band energies (12 atoms, 196 k-points, bands at 98 k-points): 31 s on 4 vCPUs (AMD EPYC).", "Together these used 8.7 vCPU-minutes."]}}